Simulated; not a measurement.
{"formula": "SbSeI", "space_group": "Pnma", "property": "the gap, split-off energies, and Rashba and valley splittings of an insulator", "method": {"name": "a study of the band edges with spin–orbit coupling, starting from the crystal as relaxed in r²SCAN+rVV10", "program": "dft", "settings": {"functional": "r2SCAN"}, "run_in": "r²SCAN with spin–orbit coupling", "as_run": ["The DFT code calculated the crystal again in r²SCAN with spin–orbit coupling, self-consistently and with no atom moved."], "in_general": "The DFT code finds the band edges self-consistently with spin–orbit coupling, on the ground state's structure. A Rashba or other linear coefficient is half the slope at which the spins' branches part, from where time reversal joins them. In r²SCAN, split-off energies lie typically 5% under the measurements in Carrier and Wei (arXiv:cond-mat/0403409). One giant Rashba splitting matches Sakano's photoemission (arXiv:1205.3005). The gaps are too narrow. The DFT code gives the levels and spins. Our own scripts take their differences and slopes, and take the crystal field out of a split-off energy by Hopfield's model."}, "notes": ["The DFT code calculated the crystal again in r²SCAN with spin–orbit coupling, self-consistently and with no atom moved.", "The crystal has an inversion, which with time reversal keeps every level twofold, so no band's spins are split."], "structure": {"cell": {"a": 8.835, "b": 4.141, "c": 10.497}, "sites": [["Sb", "4c", 0.1154, 0.25, 0.1293], ["Se", "4c", 0.3357, 0.25, 0.4537], ["I", "4c", 0.015, 0.25, 0.6741]], "relaxed_in": "r²SCAN+rVV10", "starting_structure": "a measured one from the Crystallography Open Database"}, "values": {"band_gap_with_spin–orbit_coupling_in_r²SCAN_in_eV": 1.49, "split-off_energy_of_the_valence_edge_in_r²SCAN_in_eV": null, "spin_splitting_at_the_valence_edge_in_r²SCAN_in_meV": 0, "linear_coefficient_of_the_valence_edge's_spin_splitting_in_r²SCAN_in_eV_Å": 0, "share_of_Rashba's_pattern_in_the_valence_edge's_spins_in_r²SCAN_in_%": 0, "share_of_the_valence_edge's_spins_on_one_axis_in_r²SCAN_in_%": null, "overall_share_of_the_valence_edge's_spins_on_one_axis_in_r²SCAN_in_%": null, "split-off_energy_of_the_conduction_edge_in_r²SCAN_in_eV": null, "spin_splitting_at_the_conduction_edge_in_r²SCAN_in_meV": 0, "linear_coefficient_of_the_conduction_edge's_spin_splitting_in_r²SCAN_in_eV_Å": 0, "share_of_Rashba's_pattern_in_the_conduction_edge's_spins_in_r²SCAN_in_%": 0, "share_of_the_conduction_edge's_spins_on_one_axis_in_r²SCAN_in_%": null, "overall_share_of_the_conduction_edge's_spins_on_one_axis_in_r²SCAN_in_%": null, "valley_splitting_of_the_valence_edge_in_r²SCAN_in_meV": 0}, "notes_on_the_results": {"notes": ["Band gap with the coupling: 1.49 eV, indirect, from a point near k = (0, 0, 0.43) to a point near k = (0.33, 0, 0.41), against 1.64 eV without it. At the conduction edge's k-point the direct gap is only 64 meV wider. Here k is in the reciprocal axes of the conventional cell.", "Without the coupling, neither edge is a threefold level that lies clear of the other bands, so no split-off energy is given."]}, "run_times": {"this_calculation": ["r²SCAN single point, 2 runs (12 atoms): 20 s (36 k-points) and 44 s (108 k-points) on 4 vCPUs (Intel Xeon).", "r²SCAN single point with band energies, 2 runs (12 atoms, 36 k-points): 9 s (bands at 68 k-points) and 11 s (bands at 49 k-points) on 16 vCPUs.", "r²SCAN single point with band energies, 2 runs (12 atoms, 36 k-points): 32 s (bands at 22 k-points) and 37 s (bands at 31 k-points) on 4 vCPUs (Intel Xeon).", "r²SCAN+SOC single point with band energies (12 atoms, 36 k-points, with a search for the band edges over many further k-points): 9.2 min on 16 vCPUs (AMD EPYC).", "Together these used 2.7 vCPU-hours."]}}